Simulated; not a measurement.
{"formula": "Sr2P2S6", "space_group": "P2_1/c", "property": "lattice thermal conductivity", "of": {"temperature_K": 300}, "method": {"name": "the phonons' Boltzmann equation with three-phonon, four-phonon and isotope scattering, and wave-like tunnelling between branches, on forces from r²SCAN", "program": "The DFT code, phono3py 4.13 and FourPhonon 1.3, with our own scripts for the force constants", "known_error": "In our test of r²SCAN near 300 K on 44 crystals that are bonded in three dimensions, it lay typically 13% above single crystals' measured values and 50% above polycrystals', and one in ten was off by a factor of 2."}, "notes": ["The crystal is taken as perfectly ordered, and any mixing of its elements on one kind of site, as in a solid solution, would usually lower the conductivity, and greatly if their masses differ widely.", "The conductivity is a mean over directions, for the perfect lattice as it is at 0 K, whether or not that survives to this temperature.", "The force constants were fitted to the forces in 70 randomly displaced supercells, with Born charges found by perturbation theory with r²SCAN.", "The strongest bonds set the cubic forces' share, which says little of a loosely held atom.", "The carriers' medians are weighted by the heat that each mode carries, and that of the free path needn't be the product of the other two. These medians follow whichever modes still carry the heat, so more scattering can raise them.", "Branches are counted from the lowest at each wavevector.", "The phonons' mesh has 315 wavevectors, and a listed mode's share of the heat is that of all its equivalent wavevectors together. The modes nearest Γ also stand for the longer waves that the mesh misses, so their shares, and those of the lowest frequencies, depend on the mesh.", "Tunnelling between branches is in the conductivity, and is left out of the shares of the heat and of the medians.", "The grains' walls are taken to scatter every phonon. The values by axis within one grain have the bulk crystal's tunnelling.", "An element's sites are numbered in the order in which the structure lists them.", "Wavevectors q are in the reciprocal axes of the conventional cell.", "The remaining notes are on the crystal's structure and ground state.", "The gap in r²SCAN is typically 20 to 30% too narrow, by our tests."], "structure": {"cell": {"a": 6.717, "b": 7.632, "c": 11.436, "beta": 124.27}, "sites": [["Sr", "4e", 0.2092, 0.1132, 0.2493], ["P", "4e", 0.1285, 0.6071, 0.0655], ["S", "4e", 0.0894, 0.2025, 0.9415], ["S", "4e", 0.2794, 0.688, 0.9633], ["S", "4e", 0.3602, 0.5037, 0.2589]], "relaxed_in": "r²SCAN", "starting_structure": "a calculated one from the Materials Project"}, "values": {"conductivity_W_per_m_K": 1.7, "conductivity_by_axis_W_per_m_K": {"a": 1.6, "b": 1.7, "c": 1.9}, "principal_conductivities_W_per_m_K": [1.5, 1.7, 1.9], "isotopically_pure_conductivity_W_per_m_K": 1.7, "conductivity_in_100_nm_grains_W_per_m_K": 1.2, "conductivity_by_axis_within_one_100_nm_grain_W_per_m_K": {"a": 1.1, "b": 1.1, "c": 1.3}, "frequency_below_which_heat_is_carried_in_100_nm_grains_cm-1": {"50%": 40, "90%": 93}, "percent_of_heat_by_the_lowest_three_branches_in_100_nm_grains": 76, "lattice_thermal_diffusivity_mm2_per_s": 1.1, "isochoric_heat_capacity_MJ_per_m3_K": 1.48, "heat_carriers": {"median_free_path_nm": 38, "median_speed_km_per_s": 2.4, "median_lifetime_ps": 12, "percent_of_heat_capacity_that_carries_half_the_heat": 0.47}, "frequency_below_which_heat_is_carried_cm-1": {"50%": 35, "90%": 75}, "percent_of_heat_by_frequency_cm-1": {"0 to 20": 18, "20 to 40": 45, "40 to 60": 22, "60 to 80": 7, "80 to 100": 3, "100 to 120": 2, "over 120": 4}, "percent_of_heat_by_branch": {"1": 28, "2": 26, "3": 29, "4": 3, "5": 2, "6": 1, "7 to 60": 10}, "modes_that_carry_the_most_heat": [{"branch": 3, "at": "q = (0, 1/7, 0)", "equivalent_wavevectors": 2, "frequency_cm-1": 25, "speed_km_per_s": 3.9, "lifetime_ps": 50, "percent_of_heat": 4.9}, {"branch": 1, "at": "q = (0, 1/7, 0)", "equivalent_wavevectors": 2, "frequency_cm-1": 15, "speed_km_per_s": 2.4, "lifetime_ps": 73, "percent_of_heat": 2.8}, {"branch": 3, "at": "q = (1/9, 0, −1/5)", "equivalent_wavevectors": 2, "frequency_cm-1": 29, "speed_km_per_s": 4.4, "lifetime_ps": 23, "percent_of_heat": 2.7}, {"branch": 3, "at": "q = (1/9, 1/7, 0)", "equivalent_wavevectors": 4, "frequency_cm-1": 38, "speed_km_per_s": 3.9, "lifetime_ps": 16, "percent_of_heat": 2.7}, {"branch": 3, "at": "q = (0, 0, 1/5)", "equivalent_wavevectors": 2, "frequency_cm-1": 30, "speed_km_per_s": 4.2, "lifetime_ps": 23, "percent_of_heat": 2.7}, {"branch": 1, "at": "q = (1/9, 0, 0)", "equivalent_wavevectors": 2, "frequency_cm-1": 13, "speed_km_per_s": 2.5, "lifetime_ps": 66, "percent_of_heat": 2.6}, {"branch": 1, "at": "q = (1/9, 0, −1/5)", "equivalent_wavevectors": 2, "frequency_cm-1": 13, "speed_km_per_s": 2.1, "lifetime_ps": 94, "percent_of_heat": 2.6}, {"branch": 3, "at": "q = (1/9, 0, 0)", "equivalent_wavevectors": 2, "frequency_cm-1": 28, "speed_km_per_s": 4.1, "lifetime_ps": 21, "percent_of_heat": 2.3}], "heat_capacity_weighted_anharmonic_linewidth_percent_of_frequency": 2.4, "cubic_forces_at_classical_thermal_displacements_percent_of_harmonic": 16, "four_phonon_percent_of_heat_carrying_phonons_scattering": 7, "tunnelling_percent_of_conductivity": 8}, "ground_state": {"method": "r²SCAN", "program": "dft", "energy_above_hull_meV_per_atom": 0, "magnetic_order": "none"}, "notes_on_the_results": {"notes": ["The direction of the lowest principal value lies 6° from the normal to b and c.", "The conductivity would be 7% higher without four-phonon scattering, and unchanged in the relaxation-time approximation.", "Our own correction for the longest sound waves, which phono3py's mesh samples poorly, gives 17% of the conductivity.", "Tunnelling isn't calculated again for the mean values without four-phonon scattering, with one isotope of each element and in grains, but is held at 0.14 W/(m K).", "By the fitted force constants, the lowest optical mode at Γ is 71 cm⁻¹, moving the atoms mostly along a, with 65% of its kinetic energy on Sr and 31% on S (16% on S3); and the lowest mode of the waves that double the cell, at q = (1/2, 0, 0), is 37 cm⁻¹, with 53% of its kinetic energy on Sr, 35% on S (15% on S3 and 12% on S1) and 12% on P. Under 40 cm⁻¹ the fit can be off by tens of cm⁻¹, and can hide a weak instability.", "A separate calculation of its harmonic spectrum, by frozen waves, found no imaginary mode at its own wavevectors."]}, "run_times": {"this_property": ["Drawing of randomly displaced supercells: 2 s on 4 vCPUs (AMD EPYC).", "r²SCAN single point, 74 runs: from 9 s (60 atoms, 6 k-points) to 46 s (100 atoms, 9 k-points) on 16 vCPUs, summing to 23 min.", "r²SCAN DFPT permittivity and Born charges with their ground state (20 atoms, 24 k-points, further k-points of its own for the field's response): 15 s on 16 vCPUs (AMD EPYC).", "phono3py and FourPhonon, phonon Boltzmann transport with three-phonon scattering and randomly sampled four-phonon processes, after a fit of force constants to given forces (20 atoms, 315 three-phonon q-points): 4.3 min on 16 vCPUs (AMD EPYC).", "Together these used 7.5 vCPU-hours."]}}